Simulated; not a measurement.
{"formula": "AuAlTe2", "space_group": "Ibam", "property": "point defect", "of": {"defect": "Te on Al's site"}, "method": {"name": "HSE06 supercell at one k-point, with the atoms held where r²SCAN+rVV10 left them after a search in PBEsol, and corrected for its size", "program": "VASP 6.6.1, with our DFT code for the band gap and the permittivities, and pydefect 0.10.1 for the correction"}, "notes": ["Charges from +3 to −3 were calculated, in a supercell of 48 atoms whose images lie 11.9 Å apart. There, at one mean-value k-point, away from Γ, VASP relaxed 27 defect structures with PBEsol, and then, with r²SCAN+rVV10, the best at each charge that the defect held. A relaxation stops, often at its first step in the second functional, once it is predicted to gain under 4 meV more in the first or 8 meV in the second, and that gain is counted. One that runs out of steps may have up to 50 meV left. The size correction (after Kumagai and Oba) uses a static permittivity of 7.5 to 11.1 by axis.", "Only the nearest neighbours are listed, so longer bonds may be left out.", "The remaining notes are on the crystal's structure and ground state.", "Without spin–orbit coupling, a narrow gap in r²SCAN+rVV10 of a compound of Sb, Te, Hg or Tl can be too wide as well as too narrow."], "caution": "The crystal's structure or ground state is in some doubt; see the notes after the results.", "structure": {"cell": {"a": 7.119, "b": 9.928, "c": 6.623}, "sites": [["Au", "4c", 0, 0, 0], ["Al", "4b", 0.5, 0, 0.25], ["Te", "8j", 0.2004, 0.3496, 0]], "relaxed_in": "r²SCAN+rVV10", "starting_structure": "a calculated one from the Open Quantum Materials Database"}, "values": {"host_band_gap_eV": 1.4, "stable_charges": [1, 0, -1], "transition_levels": [{"charges": "+1/0", "above_valence_band_eV": 0.46, "below_conduction_band_eV": 0.94}, {"charges": "0/-1", "above_valence_band_eV": 0.82, "below_conduction_band_eV": 0.58}]}, "ground_state": {"method": "r²SCAN+rVV10", "program": "our DFT code", "energy_above_hull_meV_per_atom": 7, "magnetic_order": "none"}, "notes_on_the_results": {"notes": ["VASP then ran HSE06 on four of the defect's structures and on the perfect cell, with the atoms held. Those are the states that were stable in r²SCAN or might become so, and the hybrid hasn't tested any other charge. The valence-band top is the perfect cell's highest level, moved by r²SCAN's step from its k-point to the true top, and the gap of 1.4 eV is HSE06's by our DFT code. These values leave out spin–orbit coupling, which narrows the ground state's gap by 0.08 eV.", "As the Fermi level rises through the gap, the defect's charge goes from +1 to 0, then −1. (+1/0) lies 0.46 eV above the valence-band top and 0.94 eV below the conduction-band bottom. (0/−1) lies 0.82 eV above the valence-band top and 0.58 eV below the conduction-band bottom.", "Counting from the valence-band top, the study from r²SCAN+rVV10's energies, in the same gap, has (+1/0) at 0.44 eV; (0/−1) at 0.89 eV.", "At a charge of +1, it has 4 Te at 2.88 to 3.00 Å and 1 Al at 3.46 Å, where Al had 4 Te at 2.65 Å and 1 Al at 3.31 Å, and lies 0.6 Å off the site. At a charge of 0, with one unpaired electron and 77% of the atoms' spin on two Te, it has 4 Te at 2.88 to 3.38 Å, 1 Al at 3.36 Å and 2 Au at 3.41 to 3.49 Å, where Al had 4 Te at 2.65 Å and 1 Al at 3.31 Å, and lies 0.8 Å off the site. At a charge of −1, it has 3 Te at 2.87 to 3.02 Å, 2 Au at 3.23 to 3.43 Å and 1 Al at 3.29 Å, where Al had 4 Te at 2.65 Å and 1 Al at 3.31 Å (of which 1 Te is now 3.72 Å away), and lies 1.0 Å off the site.", "The remaining notes are on the crystal's structure and ground state.", "Learned potentials relaxed some other structures of this formula and put them higher, and DFT didn't calculate them, so one may still be lower."], "on_the_method": {"known_error": "This sort of defect wasn't checked systematically, but donors' levels deeper than 0.1 eV were 0.3 eV from measured ones on average, and anion vacancies' 0.5 eV."}}, "run_times": {"this_property": ["Our DFT code, r²SCAN single point, 2 runs (8 atoms): 8 s (48 k-points) and 13 s (192 k-points) on 4 vCPUs (AMD EPYC).", "Our DFT code, r²SCAN single point with band energies, 2 runs (8 atoms, 48 k-points): 8 s (bands at 4 k-points) and 14 s (bands at 70 k-points) on 4 vCPUs (AMD EPYC).", "Our DFT code, HSE06 single point (8 atoms, 4×4×4 k-mesh): 38 s on 16 vCPUs (AMD EPYC).", "Our DFT code, r²SCAN single point with band energies (8 atoms, 75 k-points, bands at 4 k-points): 8 s on 4 vCPUs (AMD EPYC).", "Our DFT code, r²SCAN DFPT Γ-point phonons, permittivity and Born charges with their ground state (8 atoms, 5×5×5 k-mesh, 7×7×7 k-mesh for the density and further k-points of its own for the field's response): 79 s on 16 vCPUs (AMD EPYC).", "pydefect, finite-size charge corrections, 33 runs: 2 to 7 s each on 4 vCPUs, summing to 85 s.", "Its runs, timed or not, include those on the perfect crystal, and the semilocal search for the defect's structures."]}}